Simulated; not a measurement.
{"material": "amorphous Al₇₉Zr₂₁ oxynitride with 25% N", "nominal_atomic_percent": {"Al": 32.55, "N": 14.7, "O": 44.09, "Zr": 8.65}, "how_its_cells_were_made": "The learned potential PET-MAD-S 1.6 cooled 6 melts of about 101 atoms (starting temperature 3600 to 4100 K) at 79 to 91 K/ps, with its pressure corrected to DFT's, to 45% of their starting temperature, and then to 300 K in a few ps. VASP, in r²SCAN+rVV10 without spin, then relaxed each glass's atoms and volume at 0 K. Springs kept the hot anions from pairing. So fast a quench leaves more disorder than a real glass has, and the composition may really crystallise or unmix.", "cell": "Number 1 of 6. One cell's values scatter about the glass's.", "atoms_in_the_cell": {"Al": 33, "N": 15, "O": 45, "Zr": 9}, "structure": {"method": "A learned potential's quench, last relaxed in r²SCAN+rVV10 by our DFT code.", "cubic_cell_side_angstrom": 10.445, "positions_angstrom": {"Al": [[1.57, 10.34, 2.27], [9.94, 8.9, 2.55], [2.93, 2.35, 3.17], [0.38, 3.94, 8.93], [5.6, 9.2, 6.17], [8.19, 7.6, 7.37], [7.84, 8.05, 4.28], [3.47, 7.76, 5.52], [7.19, 0.45, 3.77], [4.51, 10.29, 2.39], [2.76, 7.62, 2.48], [6.7, 1.84, 1.02], [5.25, 1.86, 6.23], [2.73, 2.84, 0.05], [2.32, 1.27, 7.73], [8.09, 2.58, 5.41], [7.16, 9.37, 1.19], [10.07, 6.39, 8.76], [9.56, 4.74, 5.76], [3.18, 9.25, 10.18], [1.45, 5.78, 6.4], [0.73, 7.53, 4.54], [1.03, 4.78, 3.33], [10.38, 2.06, 3.84], [10.42, 1.73, 6.73], [8.26, 6.82, 0.45], [2.7, 0.47, 5.09], [3.51, 6.1, 0.28], [3.88, 5.15, 3.6], [5.1, 4.0, 1.01], [5.62, 7.09, 2.26], [0.9, 6.78, 0.68], [9.97, 9.25, 10.25]], "N": [[4.48, 5.64, 1.85], [5.5, 2.93, 7.73], [2.55, 7.66, 0.56], [1.21, 0.4, 6.39], [8.13, 4.32, 4.46], [7.27, 1.42, 9.52], [0.04, 10.32, 1.25], [6.25, 0.33, 2.03], [1.53, 1.21, 3.6], [6.6, 7.61, 0.79], [8.26, 6.69, 9.01], [1.72, 7.66, 6.2], [0.03, 5.22, 7.44], [0.46, 5.68, 4.8], [1.39, 8.68, 3.14]], "O": [[4.46, 8.48, 2.54], [3.23, 1.86, 9.12], [6.79, 8.65, 7.69], [1.5, 5.97, 2.13], [3.26, 4.47, 9.98], [6.13, 5.61, 7.6], [6.49, 1.8, 4.98], [9.33, 8.91, 7.22], [5.78, 0.33, 7.12], [10.17, 2.92, 5.44], [3.08, 10.37, 1.24], [5.19, 2.35, 0.17], [6.38, 3.35, 2.05], [8.14, 9.2, 2.67], [10.38, 3.49, 2.79], [8.45, 2.09, 1.42], [10.01, 0.23, 8.98], [8.19, 9.43, 10.17], [6.67, 6.84, 3.66], [6.86, 9.48, 4.89], [8.67, 1.39, 6.81], [2.56, 3.97, 3.8], [5.06, 4.57, 4.7], [2.97, 5.09, 6.86], [6.01, 4.74, 10.0], [3.22, 6.75, 4.06], [8.72, 1.4, 3.99], [9.6, 8.18, 4.19], [3.42, 2.97, 1.63], [5.1, 7.47, 6.09], [4.92, 9.44, 9.67], [3.48, 1.61, 6.31], [8.0, 4.0, 6.75], [0.98, 2.84, 10.44], [0.5, 5.49, 10.0], [0.37, 8.0, 9.22], [9.18, 3.35, 9.31], [8.54, 5.43, 1.38], [4.23, 6.65, 9.18], [1.0, 2.56, 7.89], [9.81, 7.72, 1.06], [4.0, 0.98, 3.68], [8.04, 6.94, 5.8], [3.81, 9.51, 5.49], [2.38, 9.93, 8.7]], "Zr": [[8.28, 3.93, 2.5], [8.02, 0.02, 8.16], [7.26, 3.78, 8.65], [6.02, 7.42, 9.2], [5.19, 1.14, 9.03], [4.37, 4.7, 8.13], [0.93, 9.11, 7.44], [9.78, 1.67, 0.04], [6.6, 5.46, 5.47]]}}, "density": {"method": "The volume that VASP's r²SCAN+rVV10 gave after the learned potential's quench.", "known_error": "It was 4% from the measured density (root mean square) in 45 oxide glasses and dense films.", "g_per_cm3": 3.85}, "thermal_conductivity": {"method": "Calculated by the harmonic theory of Allen and Feldman, in r²SCAN+rVV10 without spin, by our plane-wave PAW DFT code. That relaxed the cell's atoms again at its volume, to 0.003 eV/Å, and found its force constants by perturbation theory, at 500 eV and Γ. They were interpolated to 4×4×4 wavevectors, with the long-ranged forces of the Born charges. A mode's diffusivity sums its couplings to the others by the heat flux, and we gave that sum's delta function a Gaussian's standard deviation of 1.4 meV, which is four spacings of the lower half of the modes. The modes have Bose–Einstein statistics, and the structure is frozen at every temperature. Anharmonicity, the long free paths of sound waves, any electrons' heat and a film's interfaces are left out.", "known_error": "It usually reads low, and it failed its check on films. For about 55 bulk oxide glasses at room temperature, it gave a median 0.8 of the measured value, and 0.65 to 1.1 for eight in ten. About a quarter of those were measured as diffusivities, which we multiplied by our own heat capacities. For 19 oxide and nitride films the median was 0.8 too, but that range was 0.5 to 1.6, and it predicted the changes between one laboratory's films no better than assuming none. In–Zn and In–Ga–Zn oxides read 0.45 to 0.75, and no oxide of Hf or Zr could be checked. Other temperatures are nearly unchecked, and the cold values can be much lower still, as Si₃N₄'s was at 100 K.", "at_300_k_w_per_m_k": 1.25, "along_x_y_and_z_at_300_k_w_per_m_k": [1.34, 1.26, 1.14], "by_temperature_w_per_m_k": {"100 K": 0.478, "150 K": 0.754, "200 K": 0.97, "250 K": 1.13, "300 K": 1.25, "400 K": 1.41, "500 K": 1.49, "600 K": 1.55}}, "dielectric_response": {"method": "Perturbation theory in r²SCAN+rVV10 by our DFT code, on a shifted 2×2×2 mesh, with the ions' part from the harmonic modes at Γ. One soft mode can dominate that part in a cell.", "known_error": "These weren't themselves checked against measurements. In 356 oxide cells both constants were a median 2% above those of a method in VASP, whose static constant erred by about 25% against measured oxides. That one was 1.6 to 1.8 times too high for five of nine films with much La or Zr, and only 0.4 to 0.6 of the four highest measured constants, those of Nb₂O₅, SrTa₂O₆, LaLuO₃ and a bismuth borate.", "electronic_dielectric_constant": 3.79, "static_dielectric_constant": 15.0, "mean_born_charges_e": {"Al": 2.82, "N": -2.48, "O": -2.16, "Zr": 4.57}}, "run_times": ["r²SCAN+rVV10 relaxation, perturbation theory with a field and Allen–Feldman sums in our DFT code (102 atoms): 335 s on 16 vCPUs (AMD EPYC)."]}